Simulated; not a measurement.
{"formula": "Ga4GeSb2Te", "space_group": "I-42m", "property": "point defect", "of": {"defect": "Sb on Te's site"}, "method": {"name": "HSE06 supercell at one k-point, with the atoms held where r²SCAN+rVV10 left them after a search in PBEsol, and corrected for its size", "program": "VASP 6.6.1, with our DFT code for the band gap and the permittivities, and pydefect 0.10.1 for the correction", "known_error": "This sort of defect wasn't checked systematically, but donors' levels deeper than 0.1 eV were 0.3 eV from measured ones on average, and anion vacancies' 0.5 eV."}, "notes": ["Charges from +1 to −1 were calculated, in a supercell of 48 atoms whose images lie 11.3 Å apart. There, at one mean-value k-point, away from Γ, VASP relaxed seven defect structures with PBEsol, and then, with r²SCAN+rVV10, the best at each charge that the defect held. A relaxation stops, often at its first step in the second functional, once it is predicted to gain under 4 meV more in the first or 8 meV in the second, and that gain is counted. One that runs out of steps may have up to 50 meV left. The size correction (after Kumagai and Oba) uses a static permittivity of 16.1 to 16.5 by axis.", "Only the nearest neighbours are listed, so longer bonds may be left out.", "A shallow level's depth isn't the hybrid's own, since the model takes its mass and permittivity from the study in r²SCAN.", "The remaining notes are on the crystal's structure and ground state.", "The ground state's two gaps alone don't show whether spin–orbit coupling has inverted the bands.", "Without spin–orbit coupling, a narrow gap in r²SCAN+rVV10 of a compound of Sb, Te, Hg or Tl can be too wide as well as too narrow.", "With spin–orbit coupling a gap in r²SCAN+rVV10 is usually too narrow, unless the bands are inverted, so it needn't be nearer the real one than the gap without."], "values": {"host_band_gap_eV": 0.91, "stable_charges": [0, -1], "transition_levels": [{"charges": "0/-1", "above_valence_band_eV": 0.01, "below_conduction_band_eV": 0.9, "kind": "shallow acceptor"}]}, "structure": {"cell": {"a": 6.022, "c": 12.047}, "sites": [["Ga", "8i", 0.228, 0.228, 0.1223], ["Ge", "2a", 0, 0, 0], ["Sb", "4d", 0, 0.5, 0.25], ["Te", "2b", 0, 0, 0.5]], "relaxed_in": "r²SCAN+rVV10", "starting_structure": "a calculated one, made by putting other elements into a structure from the Materials Project or the Crystallography Open Database and relaxing it with the learned potential PET-OMat"}, "ground_state": {"method": "r²SCAN+rVV10", "program": "our DFT code", "energy_above_hull_meV_per_atom": 5, "magnetic_order": "none"}, "notes_on_the_results": {"notes": ["VASP then ran HSE06 on two of the defect's structures and on the perfect cell, with the atoms held. Those are the states that were stable in r²SCAN or might become so, and the hybrid hasn't tested any other charge. The valence-band top is the perfect cell's highest level, moved by r²SCAN's step from its k-point to the true top, and the gap of 0.9 eV is HSE06's by our DFT code. These values leave out spin–orbit coupling, which narrows the ground state's gap by 0.19 eV.", "As the Fermi level rises through the gap, the defect's charge goes from 0 to −1. (0/−1) is shallow: no deeper state of its hole was found, and a hydrogen-like model with a calculated band mass of 0.26 free-electron masses binds it by roughly 0.013 eV. No positive state was found to be stable in the gap.", "Counting from the valence-band top, the study from r²SCAN+rVV10's energies, in the same gap, has (0/−1) shallow, about 0.013 eV from the valence-band top by a hydrogen-like model.", "At a charge of −1, it has 4 Ga at 2.65 Å, where Te had 4 Ga at 2.75 Å."]}, "run_times": {"this_property": ["Our DFT code, r²SCAN single point, 2 runs (8 atoms): 8 s (75 k-points) and 9 s (200 k-points) on 4 vCPUs (Intel Xeon).", "Our DFT code, r²SCAN single point with band energies, 3 runs (8 atoms, 5×5×5 k-mesh): from 9 s (bands at 4 k-points) to 20 s (bands at 70 k-points) on 4 vCPUs (Intel Xeon), summing to 39 s.", "Our DFT code, HSE06 single point with band energies (8 atoms, 75 k-points, bands at 1 k-point): 53 s on 16 vCPUs (AMD EPYC).", "Our DFT code, r²SCAN DFPT Γ-point phonons, permittivity and Born charges with their ground state (8 atoms, 200 k-points, further k-points of its own for the field's response): 2.4 min on 16 vCPUs (Intel Xeon).", "pydefect, finite-size charge corrections, 8 runs: 2 to 3 s each on 4 vCPUs, summing to 21 s.", "Its runs, timed or not, include those on the perfect crystal, and the semilocal search for the defect's structures."]}}